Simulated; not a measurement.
{"formula": "Sc2ZnIn2", "space_group": "Amm2", "property": "Bader charges", "method": {"name": "r²SCAN, with Bader's analysis of the density", "program": "our DFT code", "known_error": "In our tests on over 100 crystals, our DFT code's and VASP's mean charges of an element differed by 0.01 e in the median, and by about 0.3 e at most, in perchlorates, where our DFT code's match a calculation with all the electrons."}, "notes": ["Sites are numbered by element in the order of the structure's list, and are given only where an element's atoms differ by 0.05 e or more.", "A Bader charge is not an oxidation state: in a salt it's usually smaller, and in an alloy it also counts how the atoms share the space.", "Our own script averages the atoms' charges, and gives any maximum of the density on a bond between two like atoms of a non-metal or metalloid to those atoms.", "Electrons between the atoms, as in an electride, count as an atom's unless the density has a maximum there."], "caution": "The crystal's structure or ground state is in some doubt; see the notes after the results.", "structure": {"cell": {"a": 3.225, "b": 4.455, "c": 14.5}, "sites": [["Sc", "2a", 0, 0, 0], ["Sc", "2a", 0, 0, 0.2261], ["Zn", "2b", 0.5, 0, 0.417], ["In", "2b", 0.5, 0, 0.6088], ["In", "2b", 0.5, 0, 0.8179]], "relaxed_in": "r²SCAN", "starting_structure": "a calculated one from the Alexandria database"}, "values": {"mean_charges_e": {"Sc": 1.35, "Zn": -0.69, "In": -1.0}, "charges_of_unlike_sites_e": {"In1": -1.09, "In2": -0.91}, "mean_basin_volumes_Å3": {"Sc": 13.4, "Zn": 20.6, "In": 28.4}}, "ground_state": {"method": "r²SCAN", "program": "our DFT code", "energy_above_hull_meV_per_atom": 46, "magnetic_order": "ferromagnetic", "kind_of_order_is_decided_in_this_method": false}, "notes_on_the_results": {"notes": ["The remaining notes are on the crystal's structure and ground state.", "The magnetic order is undecided, since the lowest states are too close to rank with confidence. DFT often gives a metal weak moments that the real one lacks, so this one's may not be real."]}, "run_times": {"this_property": ["Our DFT code, r²SCAN single point with Bader charges (5 atoms, 936 k-points, spin-polarised): 99 s on 4 vCPUs (AMD EPYC)."]}}